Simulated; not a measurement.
{"formula": "KBaAmWO6", "space_group": "F-43m", "property": "electric field gradients and quadrupole couplings", "method": {"name": "r²SCAN", "program": "dft", "known_error": "In our tests on 74 crystals, none a known magnet or with a U, 83 quadrupole couplings lay typically 10% from the measured ones, but small ones can be far off, and in four salts with nearly degenerate d orbitals Fe's Mössbauer splittings were mostly 1.6 to 3 times too large."}, "notes": ["The gradients are for atoms at rest. Vzz is the tensor's principal value of largest size. A coupling is the size of eQVzz/h, for the isotope's tabulated quadrupole moment Q (Stone, IAEA, INDC(NDS)-0833, 2021).", "Spin–orbit coupling is left out, which can move the gradients at and beside Am and W. In our tests it moved some heavy elements' by next to nothing, and Bi's in Bi₂Se₃ by over half.", "We haven't compared a gradient at W with measurement, so the known error doesn't cover it.", "The remaining notes are on the crystal's structure and ground state.", "Nearly all the compounds of Am from which the hull is built are copies of like elements' compounds, so a missing competing phase is likelier than usual.", "A partly filled 5f shell has several states in r²SCAN, and a calculation can end in one that is up to 0.1 eV per atom above the lowest, with another gap and another ranking of the magnetic orders. In our tests against measurement, r²SCAN bound trivalent americium too weakly, by about 0.8 eV for each Am atom, and tetravalent by 0.4. So it can make americium divalent where it really isn't.", "The ground state's moments on americium are the spins alone, without the orbital moments that spin–orbit coupling brings. In trivalent americium, the usual kind, the orbital moment cancels the spin, so americium may really have no moment.", "r²SCAN puts the filled 5f levels of americium too high and the empty ones too low, so the real gap may be much wider than r²SCAN's, as it was by 1.5 to 2 eV in our tests of three dioxides.", "The ground state's two gaps alone don't show whether spin–orbit coupling has inverted the bands.", "With spin–orbit coupling a gap in r²SCAN is usually too narrow, unless the bands are inverted, so it needn't be nearer the real one than the gap without.", "r²SCAN can choose the wrong magnetic order, or give one to a crystal that really has none."], "caution": "The crystal's structure or ground state is in some doubt; see the notes after the results.", "structure": {"cell": {"a": 8.469}, "sites": [["K", "4a", 0, 0, 0], ["Ba", "4b", 0.5, 0.5, 0.5], ["Am", "4c", 0.25, 0.25, 0.25], ["W", "4d", 0.75, 0.75, 0.75], ["O", "24g", 0.5224, 0.25, 0.25]], "relaxed_in": "r²SCAN", "starting_structure": "a guess, made by putting other elements into another crystal's structure, with its cell estimated from like compounds, by learned potentials and a fit to DFT's volumes"}, "values": {"sites": {"K": {"Vzz_1e21_V_per_m2": -0.052, "asymmetry": 0.08, "isotope": "39K", "quadrupole_coupling_size_MHz": 0.075, "highest_NQR_line_MHz": 0.038}, "Ba": {"Vzz_1e21_V_per_m2": -1.05, "asymmetry": 0.04, "isotope": "137Ba", "quadrupole_coupling_size_MHz": 5.99, "highest_NQR_line_MHz": 3.0}, "Am": {"Vzz_1e21_V_per_m2": null}, "W": {"Vzz_1e21_V_per_m2": -1.76, "asymmetry": 0.09}, "O": {"Vzz_1e21_V_per_m2": -1.55, "asymmetry": 0.33, "isotope": "17O", "quadrupole_coupling_size_MHz": 0.959, "highest_NQR_line_MHz": 0.282}}}, "ground_state": {"method": "r²SCAN", "program": "dft", "energy_above_hull_meV_per_atom": 28, "magnetic_order": "ferromagnetic", "kind_of_order_is_decided_in_this_method": false}, "notes_on_the_results": {"notes": ["In 10²¹ V/m², Vzz comes out as +9.93 (asymmetry 0.02) at Am. That isn't given as a value, since the f shell may be partly filled, and this calculation can't be relied on for which of its orbitals are filled.", "By Löwdin's projections, O's p orbital along the axis of Vzz holds 1.70 electrons, and the two across it 1.63 each on average. These counts move charge from anions to cations, so they compare only between sites with like neighbours, and to about 0.03 electron. In our tests an imbalance of under 0.2 electron followed the gradient poorly.", "The gradients are those of the magnetic state, whose order, uneven filling of the orbitals or slight distortion can give a site a gradient or an asymmetry that the structure's symmetry forbids. Where it makes a site's atoms differ, the largest is given. Vzz runs from −1.55 to −1.35 at O and from −1.76 to −1.70 at W. An NQR line leaves out the hyperfine field of that order, which would split it.", "The remaining notes are on the crystal's structure and ground state.", "A distortion to a lower symmetry strains the crystal by up to 1.0% and shifts atoms by up to 0.04 Å, which is averaged out in the structure that is given."]}, "run_times": {"this_property": ["r²SCAN single point with electric field gradients (40 atoms, 128 k-points, spin-polarised): 12 min on 16 vCPUs (Intel Xeon).", "r²SCAN single point (40 atoms, 128 k-points, spin-polarised): 14 min on 16 vCPUs (Intel Xeon).", "Together these used 7.1 vCPU-hours."]}}